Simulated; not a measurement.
{"formula": "CaPb2UO6", "space_group": "P2_1/c", "property": "Seebeck coefficient against doping and temperature", "of": {"carriers": "electrons"}, "method": {"name": "Boltzmann equation at a constant relaxation time, on r²SCAN's bands with spin–orbit coupling", "program": "The DFT code and BoltzTraP2 26.3.1", "known_error": "In our only tests with gaps over 1 eV in r²SCAN, on three oxides and TiCoSb, whose gaps reach 2.2 eV, it fell short of all 14 measured coefficients, typically by a third. Our checks add no k-points between the lines that a note describes, so a value can occasionally be off by several times what they show, above all where many bands cross near an edge, as in a supercell."}, "notes": ["Each mass is that of one parabolic band with as many electrons and the same conductivity or Seebeck coefficient.", "The values without an axis are for grains of all orientations side by side. In so low a symmetry the axes are the conductivity's principal ones, which are found anew at each doping and temperature.", "While one sign of carrier conducts, the coefficient depends on how the relaxation time changes with energy, and not on its length. The second set of values has scattering in proportion to the density of states, which in doped crystals missed measurements by more, nearly always falling short, and sometimes had the wrong sign.", "Doping only moves the Fermi level in the static crystal's bands, which is crude at 10²¹ per cm³. Phonon drag and polarons are left out, and whether the crystal can be so doped or so heated isn't calculated.", "The remaining notes are on the crystal's structure and ground state.", "Where empty 5f levels set the gap, that in r²SCAN can be far narrower than a hybrid functional's, and we haven't tested it against measurement.", "With spin–orbit coupling a gap in r²SCAN is usually too narrow, so it needn't be nearer the real one than the gap without."], "caution": "Some of these results are doubtful; see the notes after them.", "structure": {"cell": {"a": 5.872, "b": 6.17, "c": 10.459, "beta": 123.87}, "sites": [["Ca", "2a", 0, 0, 0], ["Pb", "4e", 0.2437, 0.0493, 0.731], ["U", "2d", 0.5, 0, 0.5], ["O", "4e", 0.1674, 0.1692, 0.4771], ["O", "4e", 0.279, 0.727, 0.4518], ["O", "4e", 0.355, 0.0441, 0.2601]], "relaxed_in": "r²SCAN", "starting_structure": "a calculated one from the Materials Project"}, "values": {"net_doping_per_cm3": [1e+18, 1e+19, 1e+20, 1e+21], "seebeck_coefficient_microvolt_per_K": {"300 K": [-798, -600, -402, -201], "600 K": [-821, -622, -424, -221], "900 K": [-758, -624, -426, -222]}, "seebeck_coefficient_with_scattering_by_density_of_states_microvolt_per_K": {"300 K": [-804, -606, -408, -214], "600 K": [-841, -642, -444, -243], "900 K": [-465, -638, -444, -241]}, "seebeck_coefficient_by_axis_microvolt_per_K": {"best conducting": {"300 K": [-796, -597, -399, -199], "600 K": [-820, -622, -423, -220], "900 K": [-786, -624, -426, -222]}, "second": {"300 K": [-793, -594, -395, -193], "600 K": [-813, -614, -416, -213], "900 K": [-757, -619, -420, -217]}, "third": {"300 K": [-825, -626, -428, -231], "600 K": [-840, -642, -443, -240], "900 K": [-704, -636, -439, -235]}}, "conductivity_over_relaxation_time_1e18_per_ohm_m_s": {"300 K": [0.00096, 0.0096, 0.095, 0.87], "600 K": [0.0006, 0.006, 0.06, 0.56], "900 K": [0.00046, 0.0044, 0.044, 0.42]}, "conductivity_over_relaxation_time_by_axis_1e18_per_ohm_m_s": {"best conducting": {"300 K": [0.0012, 0.012, 0.12, 1.1], "600 K": [0.00077, 0.0077, 0.077, 0.72], "900 K": [0.00058, 0.0057, 0.056, 0.53]}, "second": {"300 K": [0.0012, 0.012, 0.12, 1.1], "600 K": [0.00071, 0.0071, 0.071, 0.66], "900 K": [0.00052, 0.0051, 0.051, 0.47]}, "third": {"300 K": [0.00041, 0.0041, 0.041, 0.39], "600 K": [0.00032, 0.0032, 0.032, 0.31], "900 K": [0.00027, 0.0025, 0.025, 0.24]}}, "undoped_seebeck_coefficient_microvolt_per_K": {"900 K": 958}, "undoped_seebeck_coefficient_with_scattering_by_density_of_states_microvolt_per_K": {"900 K": 954}, "undoped_seebeck_coefficient_by_axis_microvolt_per_K": {"best conducting": {"900 K": 995}, "second": {"900 K": 951}, "third": {"900 K": 908}}, "undoped_conductivity_over_relaxation_time_1e18_per_ohm_m_s": {"900 K": 0.00042}, "undoped_conductivity_over_relaxation_time_by_axis_1e18_per_ohm_m_s": {"best conducting": {"900 K": 0.00049}, "second": {"900 K": 0.00046}, "third": {"900 K": 0.00031}}, "undoped_carriers_of_each_sign_per_cm3": {"900 K": 3.4e+16}, "fermi_level_above_the_conduction_band_bottom_eV": {"300 K": [-0.2, -0.14, -0.08, -0.02], "600 K": [-0.44, -0.32, -0.2, -0.07], "900 K": [-0.68, -0.5, -0.32, -0.13]}, "conductivity_mass_in_electron_masses": {"300 K": [29, 30, 30, 32], "600 K": [47, 47, 47, 50], "900 K": [64, 64, 64, 68]}, "seebeck_mass_in_electron_masses": {"300 K": [11, 11, 11, 9.7], "600 K": [6.3, 6.3, 6.3, 5.7], "900 K": [4.3, 4.3, 4.3, 3.9]}, "highest_power_factor_over_relaxation_time_1e10_W_per_m_K2_s": {"300 K": 3.5, "600 K": 2.7, "900 K": 2.1}, "doping_at_that_power_factor_per_cm3": {"300 K": 1e+21, "600 K": 1e+21, "900 K": 1e+21}, "seebeck_coefficient_at_that_power_factor_microvolt_per_K": {"300 K": -201, "600 K": -221, "900 K": -222}, "gap_of_these_bands_eV": 1.69}, "ground_state": {"method": "r²SCAN", "program": "dft", "energy_above_hull_meV_per_atom": 61, "magnetic_order": "none"}, "notes_on_the_results": {"notes": ["Those differ slightly, which adds to the error of any difference between the runs, and can by itself fail a check.", "The undoped crystal's own electrons and holes change the coefficient by 10 μV/K or more up to 10¹⁸ per cm³ at 900 K, and the second set's often at heavier doping and lower temperature too. Those values hang on the gap, and on giving electrons and holes the same relaxation time. r²SCAN usually makes a gap too narrow. HSE06 gives these bands a gap of 3.03 eV.", "The electrons are so heavy that they may hop rather than move in bands, which the calculation assumes.", "The bands have a gap of 1.69 eV, against a gap of 1.91 eV without spin–orbit coupling. r²SCAN puts empty f bands too low and filled ones too high, so these results would be unreliable if the narrow f bands of U lay near a band edge, which this calculation doesn't tell.", "Within 0.3 eV of their bottom, the conduction bands have minima at the zone-boundary point k = (0, 0.5, 0.5) (one valley) and at the zone-boundary point k = (0.5, 0.5, 0) (one valley, 0.04 eV higher). Here k is in the reciprocal axes of the conventional cell. Valleys with a barrier of under 15 meV between them count as one. Where two bands cross, the interpolation can make the crossing look like a valley.", "The electrons are so heavy that their band is probably the f band of U, so these values are unreliable.", "The sums count the calculated bands' states within 1.2 eV of the band edges, with BoltzTraP2's limit on the Fermi function's argument (fd._FD_XMAX) set to 60. For the second set, our script finds the mean squared velocity at each energy in bins of 0.005 meV, on up to eight randomly shifted k-meshes.", "BoltzTraP2 interpolated the bands from 436 k-points that symmetry leaves distinct, and misses further points near the edges by about 1 meV. The crystal's lattice planes lie up to 8.7 Å apart, so each k-point near a band edge was put on a line of 12 across the zone, at right angles to those planes. As a check, the sums were repeated with lines of half as many, and with a Fourier series that is smoother from one line to the next, each time with other random shifts. That changes the given tables of Seebeck coefficients and conductivities by 2% or less, with a coefficient's size taken as at least 86 μV/K and at most 500.", "The undoped values hang on the gap, and the coefficient above all on the assumption that electrons and holes have the same relaxation time. At 900 K they hold only for a perfect crystal, since a real one's defects can outnumber so few carriers. At 300 and 600 K so few carriers cross the gap that they aren't given.", "The highest power factor is sought among the dopings of 10¹⁷ to 10²¹ per cm³ that give the coefficient the carriers' own sign, and leave the Fermi level within 0.5 eV of the gap. At 300, 600 and 900 K it is still rising at one of those limits."]}, "run_times": {"this_property": ["r²SCAN+SOC single point with band energies, 3 runs (20 atoms, 36 k-points): from 19 s (bands at 5 k-points) to 57 s (bands at 44 k-points) on 16 vCPUs, summing to 2.0 min.", "r²SCAN+SOC single point with band energies, 2 runs (20 atoms, 36 k-points, bands at 164 k-points): 13 to 15 min each on 16 vCPUs (Intel Xeon).", "BoltzTraP2, band interpolation and Boltzmann transport, 3 runs (20 atoms, 16 bands): from 13 s to 16 s (both of those: 436 irreducible k-points) on 4 vCPUs (AMD EPYC), summing to 44 s.", "BoltzTraP2, band interpolation and search for valleys (20 atoms, 16 bands, 114 irreducible k-points): 3 s on 4 vCPUs (AMD EPYC).", "Together these used 8.1 vCPU-hours."]}}